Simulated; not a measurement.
{"formula": "CaCoSn3", "space_group": "I4mm", "property": "plasma frequency and Fermi velocity", "method": {"name": "r²SCAN", "program": "The DFT code and BoltzTraP2 26.3.1", "known_error": "In our tests on 28 metals, its plasma frequencies missed the measured ones by 13% in the median and were mostly too high, most of all in the magnets Fe and FeSn, at 1.7 and 2.6 times the measured."}, "notes": ["BoltzTraP2 interpolated the bands from 399 irreducible k-points. The sums over the Fermi surface are at 300 K, without spin–orbit coupling. The plasma frequency is Drude's, unscreened. All electrons are taken to have one mean free path λ, which isn't calculated. Correlations that make electrons heavier are left out.", "The remaining notes are on the crystal's structure and ground state.", "r²SCAN puts the magnetic metals Cr, Fe and Co too low in energy beside many of their compounds, so one that has been made can seem unstable, most of all where that element is among its competing phases. r²SCAN puts grey tin, the reference for Sn, about 0.1 eV per atom too far below white tin, the metal (against the real difference in Mehl et al., arXiv:2010.07168). So a metal's formation energy can be about 0.1 eV too high for each Sn atom, as our fit to measured intermetallics also finds, with a wide scatter. That changes its energy above the hull only where elemental Sn is a competing phase."], "structure": {"cell": {"a": 4.642, "c": 10.855}, "sites": [["Ca", "2a", 0, 0, 0], ["Co", "2a", 0, 0, 0.3327], ["Sn", "2a", 0, 0, 0.5542], ["Sn", "4b", 0, 0.5, 0.2474]], "relaxed_in": "r²SCAN", "starting_structure": "a calculated one from the Open Quantum Materials Database"}, "values": {"plasma_frequency_eV": 3.51, "rms_fermi_velocity_1e5_m_per_s": 5.03, "resistivity_times_mean_free_path_1e-16_ohm_m2": 21.0, "lowest_plasma_frequency_eV": 3.24, "highest_plasma_frequency_eV": 3.99, "resistivity_times_mean_free_path_along_best_axis_1e-16_ohm_m2": 17.7, "resistivity_times_mean_free_path_along_worst_axis_1e-16_ohm_m2": 23.3}, "ground_state": {"method": "r²SCAN", "program": "dft", "energy_above_hull_meV_per_atom": 94, "magnetic_order": "none"}, "notes_on_the_results": {"notes": ["The plasma frequency is 3.24 eV in the ab plane and 3.99 along c, with a root mean square of 3.51. On their own k-mesh, these sums have 0.44 states per eV and atom at the Fermi level.", "The resistivity times λ is 23.3 × 10⁻¹⁶ Ω m² in the ab plane and 17.7 along c, with a harmonic mean of 21.0."]}, "run_times": {"this_property": ["r²SCAN single point with band energies, 4 runs (5 atoms, 400 k-points): from 18 s (bands at 66 k-points) to 60 s (bands at 320 k-points) on 4 vCPUs (Intel Xeon), summing to 2.7 min.", "r²SCAN single point with band energies (5 atoms, 400 k-points, bands at 399 k-points): 6 s on 16 vCPUs (AMD EPYC).", "BoltzTraP2, band interpolation and Boltzmann transport, 3 runs (5 atoms, 4 bands): from 4 s (66 irreducible k-points) to 7 s (399 irreducible k-points) on 4 vCPUs (Intel Xeon), summing to 16 s.", "Together these used 13 vCPU-minutes."]}}